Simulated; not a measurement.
{"formula": "MnGaSe3", "space_group": "Cmc2_1", "property": "electric field gradients and quadrupole couplings", "method": {"name": "r²SCAN+rVV10", "program": "dft", "known_error": "In our tests on 74 crystals, none a known magnet or with a U, 83 quadrupole couplings lay typically 10% from the measured ones, but small ones can be far off, and in four salts with nearly degenerate d orbitals Fe's Mössbauer splittings were mostly 1.6 to 3 times too large."}, "notes": ["The gradients are for atoms at rest. Vzz is the tensor's principal value of largest size. A coupling is the size of eQVzz/h, for the isotope's tabulated quadrupole moment Q (Stone, IAEA, INDC(NDS)-0833, 2021). A site's number counts its element's sites in the structure's order.", "The gradients are those of the magnetic state, whose order, uneven filling of the orbitals or slight distortion can give a site a gradient or an asymmetry that the structure's symmetry forbids. Where it makes a site's atoms differ, the largest is given. An NQR line leaves out the hyperfine field of that order, which would split it.", "The remaining notes are on the crystal's structure and ground state.", "Without a U, r²SCAN+rVV10 can turn an insulating sulfide or selenide with moments into a metal, as r²SCAN did GaV₄S₈ in our tests, though most such metals had no gap in HSE06 either.", "r²SCAN+rVV10 can give a metal moments that are too large, or that the real one lacks, and can choose the wrong order."], "caution": "Some of these results are doubtful; see the notes after them.", "values": {"sites": {"Mn": {"Vzz_1e21_V_per_m2": 0.97, "asymmetry": 0.24, "isotope": "55Mn", "quadrupole_coupling_size_MHz": 7.74, "highest_NQR_line_MHz": 2.3}, "Ga": {"Vzz_1e21_V_per_m2": 3.17, "asymmetry": 0.75, "Vzz_axis": "along b", "isotope": "69Ga", "quadrupole_coupling_size_MHz": 13.1, "highest_NQR_line_MHz": 7.13}, "Se1": {"Vzz_1e21_V_per_m2": 10.8, "asymmetry": 0.64}, "Se2": {"Vzz_1e21_V_per_m2": -7.08, "asymmetry": 0.9}, "Se3": {"Vzz_1e21_V_per_m2": -14.4, "asymmetry": 0.97}}}, "structure": {"cell": {"a": 3.783, "b": 19.388, "c": 6.225}, "sites": [["Mn", "4a", 0, 0.1688, 0], ["Ga", "4a", 0, 0.3809, 0.0689], ["Se", "4a", 0, 0.0625, 0.7319], ["Se", "4a", 0, 0.2724, 0.2723], ["Se", "4a", 0, 0.3931, 0.6911]], "relaxed_in": "r²SCAN+rVV10", "starting_structure": "a calculated one from the Alexandria database"}, "ground_state": {"method": "r²SCAN+rVV10", "program": "dft", "energy_above_hull_meV_per_atom": 26, "magnetic_order": "ferromagnetic"}, "notes_on_the_results": {"notes": ["By Löwdin's projections, Ga's p orbital along the axis of Vzz holds 0.56 electrons, and the two across it 0.60 each on average. These counts move charge from anions to cations, so they compare only between sites with like neighbours, and to about 0.03 electron. In our tests an imbalance of under 0.2 electron followed the gradient poorly.", "At Mn, Se1, Se2 and Se3, a coarser mesh of k-points may change the gradient by up to a quarter, or by 0.04 × 10²¹ V/m² where it is small.", "Where the asymmetry is near 1, Vzz's sign and axis say little."]}, "run_times": {"this_property": ["r²SCAN+rVV10 single point with electric field gradients, 2 runs (10 atoms, spin-polarised): 95 s (800 k-points) and 2.6 min (1,800 k-points) on 16 vCPUs (AMD EPYC).", "r²SCAN+rVV10 single point (10 atoms, 400 k-points, spin-polarised): 72 s on 16 vCPUs (AMD EPYC).", "Together these used 87 vCPU-minutes."]}}